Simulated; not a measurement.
{"formula": "Cu5O4(AsO4)2", "space_group": "P-1", "property": "relaxed structure and formation energy", "method": {"name": "r²SCAN", "program": "dft", "known_error": "On oxides and halides in our tests, it missed measured formation enthalpies by 0.07 eV per atom and volumes by 1% on average. Its competing phases and elements may have used one too. Put on one zero, their energies agreed within 0.13 meV per atom in nine of ten, but about one magnetic run in fifty ended in another state."}, "notes": ["A learned potential took the relaxation's first steps, and DFT finished it. No distortion of lower symmetry was looked for, except any that an order of spins or orbitals brings, so the crystal may be unstable against one.", "The hull is built from a list of measured and predicted phases of these elements, in the same method. Most of those were relaxed by a learned potential and then loosely by DFT, which in a few left the potential's cell as it was.", "In our tests the cohesive energies of 22 transition metals missed by 0.4 eV per atom on average, and a compound carries its elements' errors in proportion.", "A label such as Cu1 counts that element's sites, in the structure's order.", "The formation energy is relative to fcc Cu, black As (not its usual form) and O₂ molecules.", "Our list of phases has no other structure of this formula, so none was compared.", "Its gap is called direct or indirect in the zone of the magnetic cell, which is twice as large as the crystal's primitive cell and folds its bands.", "r²SCAN can choose the wrong magnetic order, or give one to a crystal that really has none."], "caution": "Some of these results are doubtful; see the notes after them.", "structure": {"cell": {"a": 5.965, "b": 6.039, "c": 7.059, "alpha": 110.98, "beta": 97.99, "gamma": 106.15}, "sites": [["Cu", "1a", 0, 0, 0], ["Cu", "2i", 0.3251, -0.0029, 0.3428], ["Cu", "2i", 0.3323, 0.4985, 0.3182], ["As", "2i", 0.183, 0.4642, 0.8119], ["O", "2i", 0.0036, 0.6178, 0.7468], ["O", "2i", 0.0103, 0.1645, 0.783], ["O", "2i", 0.3119, 0.1708, 0.1771], ["O", "2i", 0.3332, 0.3959, 0.6197], ["O", "2i", 0.347, 0.64, 0.0573], ["O", "2i", 0.3551, 0.8187, 0.5007]], "relaxed_in": "r²SCAN", "before_relaxation": {"source": "a calculated one from the Alexandria database", "space_group": "P-1", "cell": {"a": 6.079, "b": 6.152, "c": 7.155, "alpha": 109.46, "beta": 98.04, "gamma": 107.02}, "sites": [["Cu", "1a", 0, 0, 0], ["Cu", "2i", 0.3243, 0.0004, 0.3438], ["Cu", "2i", 0.3312, 0.5031, 0.3176], ["As", "2i", 0.1849, 0.4631, 0.8134], ["O", "2i", 0.0045, 0.6125, 0.7436], ["O", "2i", 0.0101, 0.1608, 0.7886], ["O", "2i", 0.3055, 0.1773, 0.1786], ["O", "2i", 0.3335, 0.3949, 0.6207], ["O", "2i", 0.3497, 0.641, 0.0561], ["O", "2i", 0.3568, 0.817, 0.4992]]}}, "values": {"formation_energy_eV_per_atom": -0.835, "energy_above_hull_meV_per_atom": 68, "cohesive_energy_eV_per_atom": 3.96, "band_gap_eV": 0.37, "gap_is_direct": false, "least_direct_gap_eV": 0.38, "density_g_per_cm3": 4.98, "volume_Å3_per_atom": 11.57, "magnetic_order": "antiferromagnetic", "kind_of_order_is_decided_in_this_method": true, "net_moment_μB_per_formula_unit": 0.0, "dimensions_of_bonding": 3, "is_polar": false, "nearest_neighbours_Å": {"As–O": 1.65, "Cu–O": 1.83}, "neighbours": {"Cu1": "6 O (2 at 1.86, 2 at 2.10 and 2 at 2.37 Å, the nearest two 180° apart)", "Cu2": "6 O (4 at 1.83 to 1.88 and 2 at 2.42 to 2.48 Å)", "Cu3": "6 O (4 at 1.83 to 1.86 and 2 at 2.29 to 2.42 Å) [CuO₆ octahedron, uneven bonds, angles 85 to 101°]", "As": "4 O at 1.65 to 1.74 Å [AsO₄ tetrahedron, angles 102 to 118°]", "O1": "1 As at 1.71 Å and 2 Cu at 1.86 and 2.37 Å", "O2": "1 As at 1.74 Å and 2 Cu at 1.88 and 2.10 Å", "O3 and O6": "3 Cu at 1.83 to 1.86 Å", "O4": "1 As at 1.72 Å and 3 Cu (1 at 1.85, 1 at 2.42 and 1 at 2.48 Å)", "O5": "1 As at 1.65 Å and 2 Cu at 2.29 and 2.42 Å"}, "shortest_distances_of_other_pairs_Å": {"Cu–Cu": 2.81}, "lowest_mixture_of_other_formulas": [{"formula": "Cu3(AsO4)2", "space_group": "P-1", "share_of_atoms": 0.684, "formation_energy_eV_per_atom": -1.077, "structure_is_from": "the Materials Project"}, {"formula": "Cu3O4", "space_group": "P2_1/c", "share_of_atoms": 0.246, "formation_energy_eV_per_atom": -0.668, "structure_is_by_analogy": true}, {"formula": "O2", "space_group": "C2/m", "share_of_atoms": 0.07, "formation_energy_eV_per_atom": -0.028, "structure_is_from": "the Materials Project"}], "energy_above_that_mixture_meV_per_atom": 68}, "measured": ["Measured: volume 11.95 Å³/atom (diffraction)."], "notes_on_the_results": {"notes": ["Through its 6 O, Cu1 shares edges with 4 Cu, and corners with 4 As. Through its 6 O, Cu2 shares edges with 5 Cu, and corners with 3 As. Through its 6 O, Cu3 shares edges with 5 Cu, and corners with 4 As. Through its 4 O, As shares corners with 9 Cu.", "The relaxed crystal is itself among the listed phases, one from the Materials Project, and the Materials Project or the COD lists a sample in its space group. But such lists sometimes leave out a sample's hydrogen, and with so much oxygen that one may really be a hydrate or a hydroxide, so this crystal needn't have been made.", "Without a U, the gap in r²SCAN of a compound with moments on an open d shell can be several times too narrow."]}, "run_times": {"relaxation_and_ground_state": ["The learned potential PET-MAD, first guess at the structure, which DFT may not use (19 atoms): 21 s on 4 vCPUs (AMD EPYC).", "r²SCAN single point, 17 runs: from 7 s (19 atoms, 80 k-points, spin-polarised, light settings) to 55 s (38 atoms, 100 k-points, spin-polarised) on 16 vCPUs (AMD EPYC), summing to 6.7 min.", "r²SCAN relaxation (19 atoms, 80 k-points, spin-polarised, 8 steps): 35 s on 16 vCPUs (AMD EPYC).", "r²SCAN single point with band energies, 2 runs (38 atoms, 100 k-points, spin-polarised): 62 s (bands at 29 k-points) and 2.4 min (bands at 190 k-points) on 16 vCPUs (AMD EPYC).", "Together these used 2.9 vCPU-hours."]}}